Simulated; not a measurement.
{"formula": "CsK2IBr4", "space_group": "C2/c", "property": "orbital make-up of the electronic states", "method": {"name": "r²SCAN+rVV10, with Löwdin's projections of the states", "program": "our DFT code", "known_error": "In our tests on 61 crystals, our DFT code and VASP agreed within 0.05 eV on a centre and 1 point on a share nine times in ten, but another choice of orbitals often changes a share by 10 to 60% of itself, and typically moves a centre by 0.1 eV, or by 0.3 for an early metal's d and 0.7 for a metal's p."}, "notes": ["Our DFT code projects the states on free atoms' orbitals, made orthogonal by Löwdin's method, and our own script averages over energy, so counts and shares are approximate.", "A shell's centre is the mean energy of the middle 80% of its filled states, over all its element's atoms, and its marks are the means around their 10% and 90% points. Its count includes its share of the bonds, so a formally empty shell has one too.", "Energies are from the valence-band top, and states are counted down to −17 eV. A shell may have gaps between its marks, so its centre is a mean and needn't be a level. Weight in a distant band can pull a mark far out, and the centre too.", "The shares of the highest filled and the lowest empty state are means over any states that are degenerate with them. Those within 0.3 eV can differ, since a flatter band nearby can outweigh that state.", "The rest of the states lies in shells that aren't named, such as most elements' outer s, or in no orbital, as between the atoms. Most metals' empty p shells aren't projected on, so their neighbours' counts and shares take in part of that weight.", "The empty d shell of Cs isn't projected on, so the other atoms' shares take in part of that weight.", "These states are calculated without spin–orbit coupling, which would split Br 4p, Cs 5p and I 5p.", "The remaining notes are on the crystal's structure and ground state.", "The gap of a halide in r²SCAN+rVV10 is typically 25 to 35% too narrow, by our tests."], "values": {"filled_shells": {"Cs 5p": {"electrons_per_atom": 6.0, "centre_eV": -7.24, "lower_mark_eV": -7.4, "upper_mark_eV": -7.1}, "K 3p": {"electrons_per_atom": 6.0, "centre_eV": -12.49, "lower_mark_eV": -12.9, "upper_mark_eV": -12.2}, "I 5p": {"electrons_per_atom": 4.8, "centre_eV": -1.69, "lower_mark_eV": -4.5, "upper_mark_eV": -0.2}, "Br 4p": {"electrons_per_atom": 5.6, "centre_eV": -1.48, "lower_mark_eV": -3.0, "upper_mark_eV": -0.7}}, "shares_within_0.3_eV_of_the_valence_band_top_percent": {"I 5p": 56, "Br 4p": 43, "the rest": 1}, "shares_within_0.3_eV_of_the_conduction_band_bottom_percent": {"I 5p": 50, "Br 4p": 39, "the rest": 11}, "shares_of_the_highest_filled_state_percent": {"I 5p": 56, "Br 4p": 44, "the rest": 1}, "shares_of_the_lowest_empty_state_percent": {"I 5p": 48, "Br 4p": 35, "the rest": 16}}, "structure": {"cell": {"a": 12.927, "b": 14.507, "c": 9.153, "beta": 129.82}, "sites": [["Cs", "4a", 0, 0, 0], ["K", "4b", 0, 0.5, 0], ["K", "4c", 0.25, 0.25, 0], ["I", "4d", 0.25, 0.25, 0.5], ["Br", "8f", 0.0603, 0.2618, 0.5451], ["Br", "8f", 0.2299, 0.4633, 0.9831]], "relaxed_in": "r²SCAN+rVV10", "starting_structure": "a calculated one from the Alexandria database"}, "ground_state": {"method": "r²SCAN+rVV10", "program": "our DFT code", "energy_above_hull_meV_per_atom": 109, "magnetic_order": "none"}, "notes_on_the_results": {"notes": ["The highest energy at which Cs 5p holds most of the states is −7.10 eV, and the next band begins 2.55 eV above that. The highest energy at which K 3p holds most of the states is −12.10 eV, and the next band begins 0.25 eV above that."]}, "run_times": {"this_property": ["Our DFT code, r²SCAN+rVV10 single point with density of states (16 atoms, 36 k-points, 392-point k-mesh for the density of states): 1.8 min on 16 vCPUs (Intel Xeon)."]}}